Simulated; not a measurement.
{"formula": "PrAuBi2", "space_group": "P4/nmm", "property": "relaxed structure and formation energy", "method": {"name": "r²SCAN+rVV10", "program": "our DFT code", "known_error": "On compounds with a large volume per atom in our tests, it missed measured formation enthalpies by 0.06 eV per atom and volumes by 1.7% on average. Its competing phases and elements may have used one too. Put on one zero, their energies agreed within 0.13 meV per atom in nine of ten, but about one magnetic run in fifty ended in another state."}, "notes": ["A learned potential took the relaxation's first steps, and DFT finished it. No distortion of lower symmetry was looked for, except any that an order of spins or orbitals brings, so the crystal may be unstable against one.", "The values with spin–orbit coupling rest on a further run, with no atom moved. All the others leave it out. In our tests on six compounds, our DFT code and VASP differed by 0.01 eV per atom on average in the coupling's effect on the formation energy. The coupling's change in the states at the Fermi level is from a coarse mesh of k-points, which in our tests left it up to 0.06 per eV per atom off.", "The hull is built from a list of measured and predicted phases of these elements, in the same method. Most of those were relaxed by a learned potential and then loosely by DFT, which in a few left the potential's cell as it was.", "The states at the Fermi level are averaged over about 0.1 eV.", "A label such as Bi1 counts that element's sites, in the structure's order.", "The formation energy is relative to double hcp Pr, fcc Au and rhombohedral Bi.", "Our list of phases has no other structure of this formula, so none was compared.", "Pr is calculated as trivalent, with its 4f electrons held in the core, so their moment and levels are left out. Its PAW file is pslibrary's, regenerated with an added f projector that was set by agreement with VASP.", "Holding 4f in the core leaves false steps in formation energy from one lanthanide to the next. The energy above the hull mostly cancels these steps. A frozen 4f shell overstates the lanthanides' contraction. In our r²SCAN tests against measured cells, insulators' volumes were typically 2% too large with Pr or Nd and 1 to 2% too small with Dy to Tm, against 0.5% too large with Y, La or Lu.", "Its values with spin–orbit coupling are our DFT code's without it, plus the changes that VASP finds in r²SCAN, since our DFT code can't add it with our PAW files that hold 4f electrons in the core."], "values": {"formation_energy_eV_per_atom": -0.673, "energy_above_hull_meV_per_atom": 52, "band_gap_eV": 0.0, "states_at_fermi_level_per_eV_per_atom": 0.34, "unenhanced_sommerfeld_coefficient_mJ_per_K2_per_mol_of_atoms": 0.8, "density_g_per_cm3": 11.59, "volume_Å3_per_atom": 27.06, "magnetic_order_without_4f_moments": "none", "formation_energy_with_spin_orbit_eV_per_atom": -0.654, "band_gap_with_spin_orbit_eV": 0.0, "states_at_fermi_level_with_spin_orbit_per_eV_per_atom": 0.34, "dimensions_of_bonding": 3, "is_polar": false, "nearest_neighbours_Å": {"Au–Bi": 2.96, "Bi–Bi": 3.28, "Pr–Bi": 3.32}, "neighbours": {"Pr": "8 Bi (4 at 3.32 and 4 at 3.51 Å) and 4 Au at 3.34 Å [cuboctahedron]", "Au": "4 Bi at 2.96 Å, 4 Au at 3.28 Å and 4 Pr at 3.34 Å", "Bi1": "4 Bi at 3.28 Å and 4 Pr at 3.51 Å", "Bi2": "4 Au at 2.96 Å and 4 Pr at 3.32 Å"}, "lowest_mixture_of_other_formulas": [{"formula": "Pr3Au3Bi4", "space_group": "I-43d", "share_of_atoms": 0.833, "formation_energy_eV_per_atom": -0.869, "structure_is_from": "the Materials Project"}, {"formula": "Bi", "share_of_atoms": 0.167}], "energy_above_that_mixture_meV_per_atom": 52}, "structure": {"origin_choice": 2, "cell": {"a": 4.633, "c": 10.088}, "sites": [["Pr", "2c", 0.25, 0.25, 0.238], ["Au", "2a", 0.75, 0.25, 0], ["Bi", "2b", 0.75, 0.25, 0.5], ["Bi", "2c", 0.25, 0.25, 0.8166]], "relaxed_in": "r²SCAN+rVV10", "before_relaxation": {"source": "a calculated one from the Materials Project", "space_group": "P4/nmm", "origin_choice": 2, "cell": {"a": 4.685, "c": 10.153}, "sites": [["Pr", "2c", 0.25, 0.25, 0.2359], ["Au", "2a", 0.75, 0.25, 0], ["Bi", "2b", 0.75, 0.25, 0.5], ["Bi", "2c", 0.25, 0.25, 0.8115]]}}, "measured": ["The measured magnetic order is antiferromagnetic, by magnetic measurements, on a single crystal (Seibel et al., Journal of Solid State Chemistry, 2015). The calculation holds the 4f electrons of Pr in the core, and so leaves out their moments.", "A real order can be non-collinear, or repeat over a longer distance than any of the few arrangements that are calculated."], "notes_on_the_results": {"notes": ["The relaxed crystal is itself among the listed phases, one from the Materials Project, and the Materials Project or the COD lists a sample in its space group.", "No lower state came from starting with parallel or opposed spins."]}, "run_times": {"relaxation_and_ground_state": ["Our DFT code, r²SCAN+rVV10 single point, 7 runs (8 atoms): from 11 s (144 k-points, light settings) to 17 s (144 k-points, spin-polarised, light settings) on 4 vCPUs (AMD EPYC), summing to 97 s.", "Our DFT code, r²SCAN+rVV10 single point, 3 runs (16 atoms, 72 k-points, spin-polarised, light settings): 11 to 19 s each on 16 vCPUs (AMD EPYC), summing to 42 s.", "Our DFT code, r²SCAN+rVV10 relaxation, 2 runs (8 atoms): 11 s (192 k-points, 6 steps) and 13 s (432 k-points, 4 steps) on 16 vCPUs (AMD EPYC).", "Our DFT code, r²SCAN+rVV10 single point with band energies (8 atoms, 196 k-points, bands at 121 k-points): 9 s on 16 vCPUs (AMD EPYC)."]}}